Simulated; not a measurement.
{"formula": "BaB2S4", "space_group": "Cccm", "property": "effective masses", "method": {"name": "r²SCAN without spin–orbit coupling or phonons, as the bare bands' conductivity masses, averaged over each edge's carriers at 300 K", "program": "The DFT code and BoltzTraP2 26.3.1", "known_error": "In our tests against HSE06 with spin–orbit coupling, r²SCAN's mean masses were 8% off for the electrons of 12 semiconductors and 13% off for the holes of nine, which were mostly too light."}, "notes": ["A carrier's mass is the harmonic mean over directions.", "The distance to the next band is the least at one k-point, among the states within 0.1 eV of the edge.", "Coordinates of k are in the reciprocal axes of the conventional cell.", "The remaining notes are on the crystal's structure and ground state.", "The gap in r²SCAN is typically 20 to 30% too narrow, by our tests."], "caution": "The crystal's structure or ground state is in some doubt; see the notes after the results.", "values": {"electron_mass_mₑ": 0.65, "electron_masses_by_direction_mₑ": {"along c": 0.58, "along b": 0.65, "along a": 0.73}, "electron_density_of_states_mass_mₑ": 0.64, "effective_density_of_conduction_states_at_300_K_per_cm3": 1.3e+19, "conduction_bottom_at": "zone-boundary point k = (0, 1, 0)", "distance_to_the_next_conduction_band_eV": 0.96, "hole_mass_mₑ": 0.97, "hole_masses_by_direction_mₑ": {"along b": 0.76, "along a": 1.1, "along c": 1.2}, "hole_density_of_states_mass_mₑ": 1.9, "effective_density_of_valence_states_at_300_K_per_cm3": 6.6e+19, "valence_top_at": "Γ", "distance_to_the_next_valence_band_eV": 0.0}, "structure": {"cell": {"a": 5.219, "b": 10.753, "c": 10.772}, "sites": [["Ba", "4a", 0, 0, 0.25], ["B", "8l", 0.0001, 0.252, 0], ["S", "8k", 0.25, 0.25, 0.133], ["S", "8l", 0.2481, 0.8832, 0]], "relaxed_in": "r²SCAN", "starting_structure": "a calculated one from the Alexandria database"}, "ground_state": {"method": "r²SCAN", "program": "dft", "energy_above_hull_meV_per_atom": 30, "magnetic_order": "none"}, "notes_on_the_results": {"notes": ["The remaining notes are on the crystal's structure and ground state.", "The crystal lies 30 meV per atom above another structure of this formula, a measured one (COD 1510637) in space group Cc."]}, "run_times": {"this_property": ["r²SCAN single point with band energies, 2 runs (14 atoms, 48 k-points): 7 s (bands at 1 k-point) and 18 s (bands at 40 k-points) on 4 vCPUs (AMD EPYC).", "r²SCAN single point with band energies, 5 runs (14 atoms, 48 k-points): from 11 s (bands at 248 k-points) to 16 s (bands at 320 k-points) on 16 vCPUs (AMD EPYC), summing to 64 s.", "BoltzTraP2, band interpolation and Boltzmann transport (14 atoms, 6 bands, 692 irreducible k-points): 17 s on 4 vCPUs (AMD EPYC).", "Together these used 20 vCPU-minutes."]}}